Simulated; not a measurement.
{"formula": "CoNb2S4", "space_group": "Pnnm", "property": "electric field gradients and quadrupole couplings", "method": {"name": "r²SCAN", "program": "dft", "known_error": "In our tests on 74 crystals, none a known magnet or with a U, 83 quadrupole couplings lay typically 10% from the measured ones, but small ones can be far off, and in four salts with nearly degenerate d orbitals Fe's Mössbauer splittings were mostly 1.6 to 3 times too large."}, "notes": ["The gradients are for atoms at rest. Vzz is the tensor's principal value of largest size. A coupling is the size of eQVzz/h, for the isotope's tabulated quadrupole moment Q (Stone, IAEA, INDC(NDS)-0833, 2021). A site's number counts its element's sites in the structure's order.", "The gradients are those of the magnetic state, whose order, uneven filling of the orbitals or slight distortion can give a site a gradient or an asymmetry that the structure's symmetry forbids. Where it makes a site's atoms differ, the largest is given. An NQR line leaves out the hyperfine field of that order, which would split it.", "The remaining notes are on the crystal's structure and ground state.", "r²SCAN can give a metal moments that are too large, or that the real one lacks, and can choose the wrong order."], "caution": "Some of these results are doubtful; see the notes after them.", "structure": {"cell": {"a": 5.809, "b": 11.946, "c": 3.368}, "sites": [["Co", "2a", 0, 0, 0], ["Nb", "4g", 0.0052, 0.2517, 0], ["S", "4g", 0.3289, 0.6195, 0], ["S", "4g", 0.3283, 0.8804, 0]], "relaxed_in": "r²SCAN", "starting_structure": "a guess, made by putting other elements into another crystal's structure, and relaxing or resizing it with learned potentials"}, "values": {"sites": {"Co": {"Vzz_1e21_V_per_m2": 4.02, "asymmetry": 0.19, "isotope": "59Co", "quadrupole_coupling_size_MHz": 40.8, "highest_NQR_line_MHz": 8.72}, "Nb": {"Vzz_1e21_V_per_m2": -3.36, "asymmetry": 0.11, "Vzz_axis": "at 43° to its shortest bond (to S)", "isotope": "93Nb", "quadrupole_coupling_size_MHz": 26.0, "highest_NQR_line_MHz": 4.33}, "S1": {"Vzz_1e21_V_per_m2": -2.72, "asymmetry": 0.56, "isotope": "33S", "quadrupole_coupling_size_MHz": 4.57, "highest_NQR_line_MHz": 2.4}, "S2": {"Vzz_1e21_V_per_m2": 3.04, "asymmetry": 0.71, "isotope": "33S", "quadrupole_coupling_size_MHz": 5.1, "highest_NQR_line_MHz": 2.76}}}, "ground_state": {"method": "r²SCAN", "program": "dft", "energy_above_hull_meV_per_atom": 0, "magnetic_order": "antiferromagnetic"}, "notes_on_the_results": {"notes": ["Among the atoms of Nb, Vzz lies along 4 different directions.", "By Löwdin's projections, Nb's d orbitals hold 4.20 electrons, and dxy + dx²−y² − (dxz + dyz)/2 − dz² is +0.05, with z along the axis of Vzz. These counts move charge from anions to cations, so they compare only between sites with like neighbours, and to about 0.03 electron. A positive imbalance makes Vzz more positive, but uneven p orbitals, which aren't counted, often outweigh it.", "At Co, S1 and S2, a coarser mesh of k-points may change the gradient by up to a quarter, or by 0.04 × 10²¹ V/m² where it is small.", "The remaining notes are on the crystal's structure and ground state.", "The ground state's bands, in r²SCAN, touch or overlap only slightly, and that functional can close a real gap."]}, "run_times": {"this_property": ["r²SCAN single point with electric field gradients, 2 runs (28 atoms, spin-polarised): 35 s (108 k-points) and 90 s (252 k-points) on 16 vCPUs (AMD EPYC).", "r²SCAN single point (28 atoms, 180 k-points, spin-polarised): 79 s on 16 vCPUs (AMD EPYC).", "Together these used 54 vCPU-minutes."]}}